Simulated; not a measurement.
{"formula": "PbBi2Se4", "space_group": "R-3m", "property": "relaxed structure and formation energy", "method": {"name": "r²SCAN+rVV10", "program": "dft", "known_error": "On layered crystals in our tests, it missed measured formation enthalpies by 0.08 eV per atom and volumes by 1.9% on average. Its competing phases and elements may have used any of our builds. Put on one zero, their energies agreed within 0.13 meV per atom in nine of ten, but about one magnetic run in fifty ended in another state."}, "notes": ["A learned potential took the relaxation's first steps, and DFT finished it. No distortion of lower symmetry was looked for, except any that an order of spins or orbitals brings, so the crystal may be unstable against one.", "The values with spin–orbit coupling rest on a further run, with no atom moved. All the others leave it out. In our tests on four compounds of Pb, formation energies lay 0.12 eV per atom below measured enthalpies on average without the coupling, and 0.03 below with it.", "The hull is built from a list of measured and predicted phases of these elements, in the same method. Most of those were relaxed by a learned potential and then loosely by DFT, which in a few left the potential's cell as it was.", "Without spin–orbit coupling, which lowers free atoms of Tl, Pb, Bi and Po, the cohesive energy is too high.", "A label such as Se1 counts that element's sites, in the structure's order.", "The formation energy is relative to fcc Pb, rhombohedral Bi and trigonal Se.", "The relaxed crystal is itself among the listed phases, one from the Materials Project.", "Its two gaps alone don't show whether spin–orbit coupling has inverted the bands.", "Without spin–orbit coupling, the gap in r²SCAN+rVV10 of a compound of Pb, Bi or Po can be far wider than the real one, as it is in PbTe and Bi₂Te₃.", "With spin–orbit coupling a gap in r²SCAN+rVV10 is usually too narrow, unless the bands are inverted, so it needn't be nearer the real one than the gap without."], "structure": {"cell": {"a": 4.193, "c": 39.977}, "sites": [["Pb", "3a", 0, 0, 0], ["Bi", "6c", 0, 0, 0.4275], ["Se", "6c", 0, 0, 0.1321], ["Se", "6c", 0, 0, 0.2872]], "relaxed_in": "r²SCAN+rVV10", "before_relaxation": {"source": "a calculated one from the Materials Project", "space_group": "R-3m", "cell": {"a": 4.215, "c": 40.915}, "sites": [["Pb", "3a", 0, 0, 0], ["Bi", "6c", 0, 0, 0.4257], ["Se", "6c", 0, 0, 0.1293], ["Se", "6c", 0, 0, 0.288]]}}, "values": {"formation_energy_eV_per_atom": -0.503, "energy_above_hull_meV_per_atom": 1, "cohesive_energy_eV_per_atom": 3.22, "band_gap_eV": 0.7, "gap_is_direct": true, "least_direct_gap_eV": 0.7, "density_g_per_cm3": 7.7, "volume_Å3_per_atom": 28.99, "magnetic_order": "none", "formation_energy_with_spin_orbit_eV_per_atom": -0.401, "band_gap_with_spin_orbit_eV": 0.1, "least_direct_gap_with_spin_orbit_eV": 0.1, "dimensions_of_bonding": 2, "is_polar": false, "nearest_neighbours_Å": {"Bi–Se": 2.86, "Pb–Se": 3.04}, "neighbours": {"Pb": "6 Se at 3.04 Å [PbSe₆ octahedron]", "Bi": "6 Se (3 at 2.86 and 3 at 3.09 Å) [BiSe₆ octahedron, angles 85 to 94°]", "Se1": "3 Bi at 2.86 Å", "Se2": "3 Pb at 3.04 Å and 3 Bi at 3.09 Å"}, "lowest_mixture_of_other_formulas": [{"formula": "Bi2Se3", "space_group": "R-3m", "share_of_atoms": 0.714, "formation_energy_eV_per_atom": -0.439, "structure_is_from": "the Materials Project"}, {"formula": "PbSe", "space_group": "Fm-3m", "share_of_atoms": 0.286, "formation_energy_eV_per_atom": -0.669, "structure_is_from": "the Materials Project"}], "energy_above_that_mixture_meV_per_atom": 1}, "measured": ["Measured: band gap 0.32 eV."], "notes_on_the_results": {"notes": ["Through its 6 Se, Pb shares edges with 6 Pb and 6 Bi, and corners with 6 Bi. Through its 6 Se, Bi shares edges with 3 Pb and 6 Bi, and corners with 3 Pb.", "The strongest bonds, judged by their lengths, form layers, and the shortest contact between those is Se–Se at 3.67 Å.", "Another structure of this formula, one built by analogy with a form of PbBi₂S₄, in space group Pnma, lies 10 meV per atom above the crystal.", "No moments survive from a start with parallel spins.", "The band gap is direct, at the zone-boundary point k = (0, 0, 1.5). Here k is in the reciprocal axes of the conventional cell."]}, "run_times": {"relaxation_and_ground_state": ["r²SCAN+rVV10 single point, 2 runs (7 atoms): 5 s (100 k-points) and 19 s (64 k-points, spin-polarised) on 4 vCPUs (Intel Xeon).", "r²SCAN+rVV10 relaxation, 2 runs (7 atoms): 17 s (98 k-points, 8 steps) and 18 s (196 k-points, 5 steps) on 4 vCPUs.", "r²SCAN+rVV10 single point with band energies, 2 runs (7 atoms, 128 k-points): 9 s (bands at 12 k-points) and 16 s (bands at 89 k-points) on 4 vCPUs.", "r²SCAN+rVV10+SOC single point with band energies (7 atoms, 100 k-points, bands at 7 k-points): 15 s on 4 vCPUs (Intel Xeon 6975P-C).", "r²SCAN+rVV10+SOC single point with band energies (7 atoms, 100 k-points, with a search for the band edges over many further k-points): 11 s on 16 vCPUs (AMD EPYC).", "Together these used 9.5 vCPU-minutes."]}}